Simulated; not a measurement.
{"formula": "BaB2TeO6", "space_group": "R-3", "property": "orbital make-up of the electronic states", "method": {"name": "r²SCAN, with Löwdin's projections of the states", "program": "our DFT code", "known_error": "In our tests on 61 crystals, our DFT code and VASP agreed within 0.05 eV on a centre and 1 point on a share nine times in ten, but another choice of orbitals often changes a share by 10 to 60% of itself, and typically moves a centre by 0.1 eV, or by 0.3 for an early metal's d and 0.7 for a metal's p."}, "notes": ["Our DFT code projects the states on free atoms' orbitals, made orthogonal by Löwdin's method, and our own script averages over energy, so counts and shares are approximate.", "A shell's centre is the mean energy of the middle 80% of its filled states, over all its element's atoms, and its marks are the means around their 10% and 90% points. Its count includes its share of the bonds, so a formally empty shell has one too.", "What a shell has below the lowest energy that is counted, as in the 2s bands of N, O and F, is left out, so its count can be short.", "Energies are from the valence-band top, and states are counted down to −12 eV, or −17 for Ba 5p and Te 5s. A shell may have gaps between its marks, so its centre is a mean and needn't be a level. Weight in a distant band can pull a mark far out, and the centre too.", "The shares of the highest filled and the lowest empty state are means over any states that are degenerate with them. Those within 0.3 eV can differ, since a flatter band nearby can outweigh that state.", "The rest of the states lies in shells that aren't named, such as most elements' outer s, or in no orbital, as between the atoms. Most metals' empty p shells aren't projected on, so their neighbours' counts and shares take in part of that weight.", "The empty d shell of Ba is projected on for the shares, and not for the counts.", "The d shell of Ba is wide enough to take in part of the neighbours' states, so its weight in the filled states can be too high.", "These states are calculated without spin–orbit coupling, which would split Ba 5p and Te 5p.", "The remaining notes are on the crystal's structure and ground state.", "The gap in r²SCAN is typically 20 to 30% too narrow, by our tests."], "values": {"filled_shells": {"Ba 5p": {"electrons_per_atom": 5.9, "centre_eV": -11.52, "lower_mark_eV": -11.7, "upper_mark_eV": -10.4}, "B 2p": {"electrons_per_atom": 1.0, "centre_eV": -5.39, "lower_mark_eV": -7.4, "upper_mark_eV": -3.3}, "Te 5s": {"electrons_per_atom": 1.8, "centre_eV": -8.81, "lower_mark_eV": -12.2, "upper_mark_eV": -0.2}, "Te 5p": {"electrons_per_atom": 1.7, "centre_eV": -6.55, "lower_mark_eV": -8.1, "upper_mark_eV": -3.3}, "O 2p": {"electrons_per_atom": 5.0, "centre_eV": -3.89, "lower_mark_eV": -7.3, "upper_mark_eV": -1.7}}, "shares_within_0.3_eV_of_the_valence_band_top_percent": {"O 2p": 69, "Te 5s": 22, "B 2p": 2, "Ba 5d": 1, "the rest": 5}, "shares_within_0.3_eV_of_the_conduction_band_bottom_percent": {"Te 5p": 52, "O 2p": 12, "Ba 5d": 12, "B 2p": 10, "the rest": 14}, "shares_of_the_highest_filled_state_percent": {"O 2p": 71, "Te 5s": 23, "B 2p": 2, "the rest": 5}, "shares_of_the_lowest_empty_state_percent": {"Te 5p": 51, "Ba 5d": 15, "B 2p": 10, "O 2p": 9, "the rest": 15}}, "structure": {"cell": {"a": 5.14, "c": 18.147}, "sites": [["Ba", "3a", 0, 0, 0], ["B", "6c", 0, 0, 0.2358], ["Te", "3b", 0, 0, 0.5], ["O", "18f", 0.0423, 0.43, 0.9056]], "relaxed_in": "r²SCAN", "starting_structure": "a calculated one from the Open Quantum Materials Database"}, "ground_state": {"method": "r²SCAN", "program": "our DFT code", "energy_above_hull_meV_per_atom": 136, "magnetic_order": "none"}, "notes_on_the_results": {"notes": ["The highest energy at which Ba 5p holds most of the states is −11.22 eV, and the next band begins 2.70 eV above that."]}, "run_times": {"this_property": ["Our DFT code, r²SCAN single point with density of states, 2 runs (10 atoms, 6×6×6 k-mesh, 13×13×13 k-mesh for the density of states): 14 to 15 s each on 16 vCPUs (AMD EPYC).", "Of these, the runs added for the analysis of the shells (methods run: r²SCAN) used 3.7 vCPU-minutes.", "Of these, the runs added for the analysis of the band edges (methods run: r²SCAN) used 4.0 vCPU-minutes.", "A calculation may also rest on runs that weren't added for it."]}}